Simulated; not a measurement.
{"formula": "CeYAsO2", "space_group": "I4mm", "property": "effective masses", "method": {"name": "r²SCAN without spin–orbit coupling or phonons, as the bare bands' conductivity masses, averaged over each edge's carriers at 300 K", "program": "The DFT code and BoltzTraP2 26.3.1"}, "notes": ["A carrier's mass is the harmonic mean over directions.", "The distance to the next band is the least at one k-point, among the states within 0.1 eV of the edge.", "Coordinates of k are in the reciprocal axes of the conventional cell."], "caution": "Some of these results are doubtful; see the notes after them.", "values": {"electron_mass_mₑ": 12, "electron_masses_by_direction_mₑ": {"in the ab plane": 10, "along c": 15}, "electron_density_of_states_mass_mₑ": 24, "effective_density_of_conduction_states_at_300_K_per_cm3": 3e+21, "conduction_bottom_at": "near k = (0.26, 0.26, 0.01)", "distance_to_the_next_conduction_band_eV": 0.0, "hole_mass_mₑ": 0.71, "hole_masses_by_direction_mₑ": {"in the ab plane": 0.52, "along c": 2.8}, "hole_density_of_states_mass_mₑ": 2.6, "effective_density_of_valence_states_at_300_K_per_cm3": 1e+20, "valence_top_at": "Γ", "distance_to_the_next_valence_band_eV": 0.0}, "structure": {"cell": {"a": 3.824, "c": 12.193}, "sites": [["Ce", "2a", 0, 0, 0], ["Y", "2a", 0, 0, 0.3023], ["As", "2a", 0, 0, 0.6466], ["O", "4b", 0, 0.5, 0.3991]], "relaxed_in": "r²SCAN", "starting_structure": "a calculated one from the Alexandria database"}, "ground_state": {"method": "r²SCAN", "program": "dft", "energy_above_hull_meV_per_atom": 55, "magnetic_order": "none"}, "notes_on_the_results": {"notes": ["Two bands meet at the valence top, to within 5 meV.", "HSE06 puts the conduction bottom at Γ, so the electrons' masses may differ from these.", "The conduction band may be cerium's 4f, which r²SCAN misplaces.", "The remaining notes are on the crystal's structure and ground state.", "In r²SCAN, a gap as narrow as this crystal's is often half the real one, or less."], "on_the_method": {"known_error": "We have no test on bands as narrow as its electrons', whose masses depend strongly on the functional, and whose real carriers often hop as small polarons."}}, "run_times": {"this_property": ["r²SCAN single point with band energies, 7 runs (5 atoms, 243 k-points): from 13 s (bands at 65 k-points) to 78 s (bands at 320 k-points) on 4 vCPUs (Intel Xeon), summing to 4.2 min.", "BoltzTraP2, band interpolation and Boltzmann transport (5 atoms, 8 bands, 807 irreducible k-points): 51 s on 4 vCPUs (AMD EPYC).", "Together these used 20 vCPU-minutes."]}}